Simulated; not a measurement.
{"formula": "Cu2OF2", "space_group": "Fddd", "property": "electric field gradients and quadrupole couplings", "method": {"name": "r²SCAN+U (U = 3 eV on Cu)", "program": "dft", "known_error": "In our tests on 74 crystals, none a known magnet or with a U, 83 quadrupole couplings lay typically 10% from the measured ones, but small ones can be far off, and in four salts with nearly degenerate d orbitals Fe's Mössbauer splittings were mostly 1.6 to 3 times too large."}, "notes": ["The gradients are for atoms at rest. Vzz is the tensor's principal value of largest size. A coupling is the size of eQVzz/h, for the isotope's tabulated quadrupole moment Q (Stone, IAEA, INDC(NDS)-0833, 2021).", "The remaining notes are on the crystal's structure and ground state.", "In our tests on five chlorides and bromides, the gap in r²SCAN with a U was up to 1.5 eV too narrow. We have tested no fluoride, whose gap may be several eV too narrow.", "r²SCAN+U can choose the wrong magnetic order, or give one to a crystal that really has none.", "With a U, an order of the d orbitals can distort a crystal far more than it really does."], "caution": "The crystal's structure or ground state is in some doubt; see the notes after the results.", "values": {"sites": {"Cu": {"Vzz_1e21_V_per_m2": -11.6, "asymmetry": 0.32, "Vzz_axis": "at 89° to its shortest bond (to O)", "isotope": "63Cu", "quadrupole_coupling_size_MHz": 61.7, "highest_NQR_line_MHz": 31.3}, "O": {"Vzz_1e21_V_per_m2": -4.35, "asymmetry": 0.09, "isotope": "17O", "quadrupole_coupling_size_MHz": 2.69, "highest_NQR_line_MHz": 0.807}, "F": {"Vzz_1e21_V_per_m2": -8.46, "asymmetry": 0.32}}}, "structure": {"origin_choice": 2, "cell": {"a": 5.976, "b": 9.576, "c": 10.151}, "sites": [["Cu", "16c", 0, 0, 0], ["O", "8a", 0.125, 0.125, 0.125], ["F", "16g", 0.125, 0.125, 0.3807]], "relaxed_in": "r²SCAN+U (U = 3 eV on Cu)", "starting_structure": "a calculated one from the Materials Project"}, "ground_state": {"method": "r²SCAN+U", "program": "dft", "energy_above_hull_meV_per_atom": 70, "magnetic_order": "antiferromagnetic"}, "notes_on_the_results": {"notes": ["By Löwdin's projections, Cu's d orbitals hold 9.23 electrons, and dxy + dx²−y² − (dxz + dyz)/2 − dz² is −0.67, with z along the axis of Vzz. These counts move charge from anions to cations, so they compare only between sites with like neighbours, and to about 0.03 electron. A positive imbalance makes Vzz more positive, but uneven p orbitals, which aren't counted, often outweigh it.", "The gradients are those of the magnetic state, whose order, uneven filling of the orbitals or slight distortion can give a site a gradient or an asymmetry that the structure's symmetry forbids. Where it makes a site's atoms differ, the largest is given. Vzz runs from −4.35 to −4.15 at O. An NQR line leaves out the hyperfine field of that order, which would split it.", "The remaining notes are on the crystal's structure and ground state.", "The crystal's relaxation began in space group I4_1/amd with 10 atoms in the primitive cell, and didn't keep that symmetry.", "The crystal lies 70 meV per atom above another structure of this formula, one from our own calculations in space group C2/c.", "Against the structure on which the magnetic orders were first compared, the lowest one's relaxation strains the crystal by up to 28.9%.", "The electrons with a U may settle in several states, and this is the lowest that a search found in this cell."]}, "run_times": {"this_property": ["r²SCAN+U single point with electric field gradients (20 atoms, 128 k-points, spin-polarised): 53 s on 16 vCPUs (AMD EPYC).", "r²SCAN+U single point (20 atoms, 128 k-points, spin-polarised): 46 s on 16 vCPUs (AMD EPYC).", "Together these used 26 vCPU-minutes."]}}